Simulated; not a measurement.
{"material": "amorphous Mg₀.₈Sc₀.₂O₁.₁ on Si", "family": "amorphous insulators on silicon, germanium and other cubic channels", "design": {"channel": "Si", "host": "Mg", "guest": "Sc", "share": 0.2, "nitrogen": 0}, "what": "one periodic stack of amorphous Mg₀.₈Sc₀.₂O₁.₁ and Si(001), with two interfaces", "formula": "Mg56Sc14O93Si88", "method": "A stack is periodic, with two abrupt interfaces on Si(001), and has no native oxide, interlayer, hydrogen or fixed charge. The insulator has just enough extra anions to take the electrons of the faces' cut bonds. The insulator was melted and quenched between the faces by the learned potential PET-MAD, with every mass set to 25 u, under restraints that keep the channel whole, its back bonds free of anions, the anions apart and the film unpolarised. Then r²SCAN relaxed it for up to about eight steps at one k-point, with the channel's inner planes held, and lined up the two sides by the potentials at their atoms. The insulator's edges are medians over 6 cells of the glass alone, which PET-MAD quenched and r²SCAN relaxed. They are from PBE0 with 1/ε∞ of exact exchange, in one snapshot of PET-MAD's zero-point and 300 K vibrations. The channel's edges are HSE06's at r²SCAN's lattice, with the valence edge raised as spin–orbit coupling raises r²SCAN's. The code is our DFT code, but for the channel's lattice and spin–orbit shift and the glass's ε∞, which are VASP's.", "check_against_measurements": {"summary": "This method failed its check, against internal photoemission from one group on 12 channels and photoemission from seven groups on silicon. Between channels, a change in the insulator's conduction edge over the channel's valence edge was 0.68 eV off (root mean square), where 0.5 was allowed and predicting no change gives 0.70. A change of insulator was 0.69 eV off for electrons, against 0.64, and 0.87 for holes, against 0.92. Without silica, both were about twice as far off as predicting no change. Against internal photoemission, the conduction edges of insulators other than silica lay 0.5 eV too low on silicon, on average, and 0.5 eV too high on germanium. Barriers for holes were 0.7 eV too high on average, and Al₂O₃'s and HfO₂'s on silicon 0.9 to 2.3 eV too high. Nine of the alloy channels weren't compared, SiGe among them. The channel's gap, which the barrier for electrons subtracts, is unchecked, as are the density, the permittivity and the bonds.", "properties": {}}, "caveats": ["The potential feels no long-range field, and it sets where the ions near the interface end up, and so the interface's dipole. Melting eight pairs again in r²SCAN moved their mean barriers by up to 0.7 eV, and the standard errors leave that out.", "A stack has a gap if r²SCAN gives it over 0.3 eV at its one k-point. The others are averaged in, and the mean is unsound if they are the majority.", "By our own rule, a cell is partly crystallised if its cations' strongest Bragg peak is over half a perfect crystal's. Glassy ones have 0.15 to 0.4 of it, and some lie between.", "The hybrid's gaps of these glasses can miss those of real films by about 2 eV either way. Silica's is 9.9 eV against a measured 8.9 (Afanas'ev and Stesmans, 2000)."], "against_photoemission": "This very pair wasn't compared. In the check's MgO on Si, the insulator's conduction edge over the channel's valence edge is 0.80 eV below one group's measured value, and the barrier for holes is 0.31 eV above what follows from that group's gap of the insulator. This design may miss by another amount.", "this_stack": {"electron_barrier_ev": 1.583, "hole_barrier_ev": 3.128, "r2scan_gap_at_one_k_point_ev": 1.075}, "mean_of_all_stacks": {"electron_barrier_ev": 1.585, "hole_barrier_ev": 3.127, "percent_with_a_gap": 90.0}, "partly_crystallised": false, "strongest_bragg_peak_of_the_cations": 0.18, "mean_atom_of_the_channel_faces": {"bonds_to_insulator_anions": 2.062, "bonds_to_insulator_cations": 0.125, "bonds_along_the_face": 0.0, "share_with_under_four_bonds": 0.0}, "largest_force_left_ev_angstrom": 0.083, "quench_ps": 14.1, "structure_from_learned_potential": {"lattice_angstrom": [[10.88, 0.0, 0.0], [0.0, 10.88, 0.0], [0.0, 0.0, 32.31]], "sites_fractional": [["Si", 0.9874, 0.9888, 0.4227], ["Si", 0.285, 0.2584, 0.4195], ["Si", 0.0339, 0.5141, 0.4276], ["Si", 0.2356, 0.734, 0.419], ["Si", 0.5287, 0.0142, 0.4196], ["Si", 0.7224, 0.2432, 0.4099], ["Si", 0.4739, 0.4887, 0.4319], ["Si", 0.7802, 0.7774, 0.4236], ["Si", 0.1342, 0.373, 0.382], ["Si", 0.3822, 0.1162, 0.3774], ["Si", 0.1238, 0.8766, 0.3801], ["Si", 0.3797, 0.6196, 0.3805], ["Si", 0.6074, 0.3867, 0.3752], ["Si", 0.878, 0.1259, 0.3777], ["Si", 0.6345, 0.8705, 0.379], ["Si", 0.8825, 0.621, 0.3849], ["Si", 0.0048, 0.2536, 0.3379], ["Si", 0.2492, 0.9981, 0.337], ["Si", 0.9983, 0.7479, 0.3384], ["Si", 0.2516, 0.5, 0.3374], ["Si", 0.4997, 0.248, 0.3346], ["Si", 0.7519, 0.0005, 0.3359], ["Si", 0.5017, 0.7487, 0.3381], ["Si", 0.7522, 0.5025, 0.3386], ["Si", 0.125, 0.125, 0.2946], ["Si", 0.375, 0.375, 0.2946], ["Si", 0.125, 0.625, 0.2946], ["Si", 0.375, 0.875, 0.2946], ["Si", 0.625, 0.125, 0.2946], ["Si", 0.875, 0.375, 0.2946], ["Si", 0.625, 0.625, 0.2946], ["Si", 0.875, 0.875, 0.2946], ["Si", 0.0, 0.0, 0.2525], ["Si", 0.25, 0.25, 0.2525], ["Si", 0.0, 0.5, 0.2525], ["Si", 0.25, 0.75, 0.2525], ["Si", 0.5, 0.0, 0.2525], ["Si", 0.75, 0.25, 0.2525], ["Si", 0.5, 0.5, 0.2525], ["Si", 0.75, 0.75, 0.2525], ["Si", 0.125, 0.375, 0.2105], ["Si", 0.375, 0.125, 0.2105], ["Si", 0.125, 0.875, 0.2105], ["Si", 0.375, 0.625, 0.2105], ["Si", 0.625, 0.375, 0.2105], ["Si", 0.875, 0.125, 0.2105], ["Si", 0.625, 0.875, 0.2105], ["Si", 0.875, 0.625, 0.2105], ["Si", 0.0, 0.25, 0.1684], ["Si", 0.25, 0.0, 0.1684], ["Si", 0.0, 0.75, 0.1684], ["Si", 0.25, 0.5, 0.1684], ["Si", 0.5, 0.25, 0.1684], ["Si", 0.75, 0.0, 0.1684], ["Si", 0.5, 0.75, 0.1684], ["Si", 0.75, 0.5, 0.1684], ["Si", 0.125, 0.125, 0.1263], ["Si", 0.375, 0.375, 0.1263], ["Si", 0.125, 0.625, 0.1263], ["Si", 0.375, 0.875, 0.1263], ["Si", 0.625, 0.125, 0.1263], ["Si", 0.875, 0.375, 0.1263], ["Si", 0.625, 0.625, 0.1263], ["Si", 0.875, 0.875, 0.1263], ["Si", 0.0035, 0.9953, 0.0821], ["Si", 0.2535, 0.2498, 0.0833], ["Si", 0.9981, 0.4972, 0.0832], ["Si", 0.2507, 0.7511, 0.0825], ["Si", 0.4986, 0.9998, 0.0847], ["Si", 0.755, 0.2507, 0.0827], ["Si", 0.498, 0.5013, 0.0822], ["Si", 0.7522, 0.75, 0.0836], ["Si", 0.1254, 0.3718, 0.0412], ["Si", 0.3823, 0.1258, 0.0407], ["Si", 0.1305, 0.8725, 0.0371], ["Si", 0.372, 0.6274, 0.0386], ["Si", 0.6343, 0.3826, 0.0406], ["Si", 0.881, 0.1228, 0.0399], ["Si", 0.6228, 0.8755, 0.0432], ["Si", 0.8754, 0.6241, 0.0401], ["Si", 0.0324, 0.221, 0.9979], ["Si", 0.2459, 0.0163, 0.9958], ["Si", 0.015, 0.7279, 0.9969], ["Si", 0.2231, 0.5189, 0.9988], ["Si", 0.5316, 0.238, 0.0014], ["Si", 0.7295, 0.0167, 0.0017], ["Si", 0.5181, 0.7392, 0.9985], ["Si", 0.7278, 0.5298, 0.9949], ["O", 0.454, 0.5735, 0.68], ["O", 0.7014, 0.7753, 0.7934], ["O", 0.3884, 0.3611, 0.6035], ["Mg", 0.3859, 0.8829, 0.4994], ["O", 0.1455, 0.6178, 0.4389], ["Mg", 0.6619, 0.6904, 0.8473], ["O", 0.3606, 0.1992, 0.8035], ["Sc", 0.2806, 0.0326, 0.7973], ["O", 0.4901, 0.8007, 0.9541], ["Mg", 0.8021, 0.8923, 0.837], ["Mg", 0.3379, 0.5204, 0.582], ["O", 0.7497, 0.0913, 0.6267], ["O", 0.9875, 0.4713, 0.903], ["Mg", 0.0278, 0.4035, 0.6384], ["O", 0.2484, 0.1986, 0.4637], ["Mg", 0.5319, 0.2712, 0.5805], ["O", 0.1007, 0.2203, 0.8565], ["O", 0.0255, 0.7789, 0.5868], ["O", 0.9362, 0.2457, 0.6534], ["Sc", 0.5816, 0.7476, 0.5771], ["O", 0.7703, 0.2802, 0.4565], ["O", 0.2278, 0.4434, 0.8742], ["O", 0.496, 0.2461, 0.5231], ["Sc", 0.6213, 0.5894, 0.6535], ["O", 0.9768, 0.4745, 0.5841], ["O", 0.3062, 0.963, 0.8565], ["O", 0.2074, 0.0371, 0.6184], ["O", 0.3053, 0.9896, 0.9496], ["O", 0.2621, 0.9651, 0.5374], ["Mg", 0.6261, 0.6676, 0.7514], ["Mg", 0.7361, 0.1771, 0.839], ["O", 0.3423, 0.0679, 0.7081], ["O", 0.0614, 0.9605, 0.8911], ["Mg", 0.7506, 0.2634, 0.6493], ["O", 0.3348, 0.4325, 0.7875], ["Mg", 0.7183, 0.0152, 0.6868], ["Mg", 0.1125, 0.3284, 0.9061], ["O", 0.7194, 0.7568, 0.4694], ["Sc", 0.0225, 0.9595, 0.7536], ["O", 0.5758, 0.9235, 0.7078], ["O", 0.6369, 0.1326, 0.9859], ["O", 0.9172, 0.2739, 0.5259], ["Mg", 0.6531, 0.42, 0.8864], ["Mg", 0.1678, 0.7338, 0.7589], ["O", 0.2278, 0.7029, 0.8144], ["Mg", 0.2116, 0.9791, 0.6776], ["O", 0.4897, 0.3897, 0.8695], ["O", 0.8095, 0.0073, 0.7399], ["O", 0.9464, 0.7663, 0.9545], ["O", 0.1994, 0.2548, 0.5437], ["O", 0.7526, 0.5236, 0.8455], ["O", 0.2271, 0.7333, 0.9027], ["Sc", 0.261, 0.2214, 0.6025], ["Mg", 0.1086, 0.9335, 0.5763], ["O", 0.7135, 0.3021, 0.585], ["Mg", 0.5048, 0.98, 0.8469], ["Mg", 0.0811, 0.4736, 0.7382], ["O", 0.0521, 0.0444, 0.6929], ["Mg", 0.8334, 0.4971, 0.6977], ["Mg", 0.0464, 0.277, 0.7952], ["Sc", 0.3976, 0.8881, 0.7256], ["O", 0.6211, 0.5171, 0.4415], ["O", 0.2913, 0.217, 0.9063], ["O", 0.7347, 0.6576, 0.6053], ["Mg", 0.8493, 0.8092, 0.6001], ["O", 0.6225, 0.1346, 0.4264], ["O", 0.7276, 0.4448, 0.6502], ["O", 0.7642, 0.7828, 0.8885], ["O", 0.9935, 0.2684, 0.9525], ["Mg", 0.9031, 0.9105, 0.9179], ["O", 0.7291, 0.5206, 0.5264], ["Mg", 0.3386, 0.4259, 0.6609], ["Mg", 0.8617, 0.7803, 0.7014], ["O", 0.4666, 0.1212, 0.613], ["Mg", 0.3955, 0.7749, 0.814], ["Mg", 0.2633, 0.6115, 0.4899], ["O", 0.8338, 0.0388, 0.8775], ["O", 0.2291, 0.5936, 0.627], ["O", 0.4269, 0.5444, 0.4792], ["Mg", 0.3043, 0.2771, 0.7506], ["Mg", 0.6049, 0.1619, 0.4881], ["Sc", 0.6089, 0.6164, 0.4921], ["Mg", 0.3759, 0.707, 0.642], ["O", 0.7334, 0.6527, 0.7021], ["O", 0.1056, 0.094, 0.7877], ["O", 0.5234, 0.7726, 0.5192], ["Mg", 0.7115, 0.1082, 0.9187], ["O", 0.1294, 0.3036, 0.7397], ["Mg", 0.7342, 0.4295, 0.7919], ["Mg", 0.8767, 0.6453, 0.9135], ["Sc", 0.7869, 0.4805, 0.5847], ["O", 0.4868, 0.6077, 0.6004], ["O", 0.0266, 0.0552, 0.4665], ["Mg", 0.3665, 0.8333, 0.91], ["Mg", 0.9465, 0.5258, 0.8452], ["O", 0.2606, 0.4664, 0.9541], ["Mg", 0.6079, 0.9941, 0.6077], ["Mg", 0.2045, 0.0595, 0.8999], ["Mg", 0.6226, 0.861, 0.917], ["O", 0.5804, 0.497, 0.7639], ["Sc", 0.6439, 0.9373, 0.7684], ["O", 0.4792, 0.2827, 0.9573], ["O", 0.6213, 0.6332, 0.9886], ["Mg", 0.8287, 0.4107, 0.4919], ["O", 0.0036, 0.524, 0.6833], ["Sc", 0.8218, 0.1546, 0.5645], ["O", 0.9689, 0.905, 0.8118], ["O", 0.452, 0.9401, 0.787], ["Sc", 0.9388, 0.0531, 0.6419], ["Sc", 0.3981, 0.5444, 0.7418], ["O", 0.5128, 0.9853, 0.4699], ["Mg", 0.4858, 0.3484, 0.8111], ["Sc", 0.1216, 0.8031, 0.859], ["O", 0.4484, 0.7156, 0.7572], ["O", 0.0439, 0.4686, 0.7988], ["O", 0.5532, 0.0291, 0.9036], ["O", 0.218, 0.5859, 0.7275], ["O", 0.9927, 0.4622, 0.4727], ["O", 0.2052, 0.5331, 0.5393], ["O", 0.2877, 0.779, 0.464], ["Mg", 0.0664, 0.3875, 0.5341], ["O", 0.281, 0.8126, 0.6782], ["Mg", 0.8673, 0.3609, 0.9263], ["O", 0.4243, 0.3313, 0.7073], ["Mg", 0.0846, 0.2203, 0.691], ["O", 0.9664, 0.0464, 0.5805], ["Mg", 0.4277, 0.1257, 0.9304], ["O", 0.1148, 0.6188, 0.9831], ["O", 0.6667, 0.0178, 0.8212], ["Mg", 0.8838, 0.1569, 0.4809], ["O", 0.4771, 0.8586, 0.6108], ["Sc", 0.9895, 0.0741, 0.8426], ["Mg", 0.1695, 0.1016, 0.5057], ["O", 0.1356, 0.1162, 0.9862], ["O", 0.6502, 0.1912, 0.697], ["O", 0.763, 0.9635, 0.9557], ["O", 0.2178, 0.9033, 0.7561], ["O", 0.883, 0.8847, 0.4341], ["O", 0.8851, 0.2031, 0.8064], ["O", 0.9942, 0.6829, 0.8679], ["Mg", 0.6757, 0.9022, 0.5074], ["Mg", 0.2751, 0.2807, 0.8493], ["O", 0.1845, 0.3139, 0.6483], ["O", 0.7059, 0.8875, 0.5687], ["O", 0.5082, 0.7906, 0.8637], ["O", 0.6416, 0.2716, 0.7924], ["Mg", 0.4718, 0.1606, 0.682], ["Mg", 0.7873, 0.1943, 0.7549], ["Mg", 0.6039, 0.3409, 0.73], ["Mg", 0.3744, 0.3831, 0.9164], ["Mg", 0.1531, 0.5755, 0.9122], ["Mg", 0.3436, 0.3044, 0.5036], ["O", 0.7652, 0.4992, 0.9464], ["O", 0.39, 0.3577, 0.4386], ["O", 0.0242, 0.7764, 0.7235], ["O", 0.7986, 0.374, 0.7377], ["Mg", 0.0968, 0.6183, 0.583], ["O", 0.7474, 0.0766, 0.5119], ["Mg", 0.1371, 0.6675, 0.6791], ["O", 0.7432, 0.2707, 0.8949], ["Mg", 0.3588, 0.9795, 0.5929], ["Mg", 0.2125, 0.5236, 0.8206], ["O", 0.8442, 0.8925, 0.6558]]}, "structure_after_r2scan": {"lattice_angstrom": [[10.88, 0.0, 0.0], [0.0, 10.88, 0.0], [0.0, 0.0, 32.31]], "sites_fractional": [["Si", 0.9803, 0.9935, 0.4235], ["Si", 0.2814, 0.2628, 0.4186], ["Si", 0.0279, 0.5178, 0.4273], ["Si", 0.2285, 0.7379, 0.4187], ["Si", 0.5238, 0.0196, 0.4194], ["Si", 0.7179, 0.2471, 0.4098], ["Si", 0.4736, 0.4916, 0.43], ["Si", 0.7743, 0.7824, 0.4249], ["Si", 0.1293, 0.3759, 0.382], ["Si", 0.3771, 0.1185, 0.3771], ["Si", 0.1175, 0.8815, 0.3806], ["Si", 0.3742, 0.6247, 0.3813], ["Si", 0.6023, 0.3892, 0.3751], ["Si", 0.8735, 0.1298, 0.3781], ["Si", 0.6303, 0.8736, 0.3797], ["Si", 0.8761, 0.6244, 0.3858], ["Si", 0.0036, 0.2535, 0.3377], ["Si", 0.2472, 0.9972, 0.3368], ["Si", 0.996, 0.7479, 0.3386], ["Si", 0.2511, 0.5007, 0.3375], ["Si", 0.4991, 0.2473, 0.3344], ["Si", 0.7505, 0.0005, 0.3362], ["Si", 0.5001, 0.7486, 0.3382], ["Si", 0.7504, 0.5025, 0.3384], ["Si", 0.125, 0.125, 0.2946], ["Si", 0.375, 0.375, 0.2946], ["Si", 0.125, 0.625, 0.2946], ["Si", 0.375, 0.875, 0.2946], ["Si", 0.625, 0.125, 0.2946], ["Si", 0.875, 0.375, 0.2946], ["Si", 0.625, 0.625, 0.2946], ["Si", 0.875, 0.875, 0.2946], ["Si", 0.0, 0.0, 0.2525], ["Si", 0.25, 0.25, 0.2525], ["Si", 0.0, 0.5, 0.2525], ["Si", 0.25, 0.75, 0.2525], ["Si", 0.5, 0.0, 0.2525], ["Si", 0.75, 0.25, 0.2525], ["Si", 0.5, 0.5, 0.2525], ["Si", 0.75, 0.75, 0.2525], ["Si", 0.125, 0.375, 0.2105], ["Si", 0.375, 0.125, 0.2105], ["Si", 0.125, 0.875, 0.2105], ["Si", 0.375, 0.625, 0.2105], ["Si", 0.625, 0.375, 0.2105], ["Si", 0.875, 0.125, 0.2105], ["Si", 0.625, 0.875, 0.2105], ["Si", 0.875, 0.625, 0.2105], ["Si", 0.0, 0.25, 0.1684], ["Si", 0.25, 0.0, 0.1684], ["Si", 0.0, 0.75, 0.1684], ["Si", 0.25, 0.5, 0.1684], ["Si", 0.5, 0.25, 0.1684], ["Si", 0.75, 0.0, 0.1684], ["Si", 0.5, 0.75, 0.1684], ["Si", 0.75, 0.5, 0.1684], ["Si", 0.125, 0.125, 0.1263], ["Si", 0.375, 0.375, 0.1263], ["Si", 0.125, 0.625, 0.1263], ["Si", 0.375, 0.875, 0.1263], ["Si", 0.625, 0.125, 0.1263], ["Si", 0.875, 0.375, 0.1263], ["Si", 0.625, 0.625, 0.1263], ["Si", 0.875, 0.875, 0.1263], ["Si", 0.0028, 0.9961, 0.0829], ["Si", 0.2521, 0.2507, 0.0838], ["Si", 0.9964, 0.4984, 0.0839], ["Si", 0.2494, 0.751, 0.0829], ["Si", 0.4969, 0.0015, 0.0851], ["Si", 0.7535, 0.2513, 0.0835], ["Si", 0.4967, 0.5026, 0.0828], ["Si", 0.7503, 0.7509, 0.0841], ["Si", 0.1217, 0.372, 0.0423], ["Si", 0.3801, 0.1275, 0.0411], ["Si", 0.1283, 0.8733, 0.0379], ["Si", 0.3685, 0.626, 0.0388], ["Si", 0.6325, 0.3835, 0.0418], ["Si", 0.8773, 0.122, 0.0412], ["Si", 0.6195, 0.8759, 0.044], ["Si", 0.8726, 0.6249, 0.041], ["Si", 0.027, 0.2212, 0.0], ["Si", 0.2417, 0.0185, 0.9974], ["Si", 0.0111, 0.7301, 0.9984], ["Si", 0.2164, 0.5186, 0.9997], ["Si", 0.5287, 0.2413, 0.0026], ["Si", 0.7247, 0.0181, 0.0032], ["Si", 0.5139, 0.7403, 0.9999], ["Si", 0.7234, 0.5317, 0.9967], ["O", 0.4441, 0.5843, 0.6808], ["O", 0.6909, 0.781, 0.7948], ["O", 0.3773, 0.3713, 0.6047], ["Mg", 0.3757, 0.8908, 0.4985], ["O", 0.1403, 0.6204, 0.4386], ["Mg", 0.6534, 0.6942, 0.8484], ["O", 0.3492, 0.2074, 0.8051], ["Sc", 0.2722, 0.0391, 0.799], ["O", 0.4858, 0.8013, 0.9554], ["Mg", 0.7936, 0.8967, 0.8382], ["Mg", 0.3265, 0.5295, 0.5823], ["O", 0.7355, 0.0997, 0.6283], ["O", 0.979, 0.473, 0.9056], ["Mg", 0.0144, 0.4111, 0.6395], ["O", 0.243, 0.2051, 0.4631], ["Mg", 0.5202, 0.2823, 0.5806], ["O", 0.0918, 0.2223, 0.8603], ["O", 0.0137, 0.7888, 0.589], ["O", 0.9217, 0.2537, 0.6549], ["Sc", 0.5678, 0.7578, 0.5776], ["O", 0.7619, 0.2873, 0.4567], ["O", 0.2188, 0.448, 0.8751], ["O", 0.4872, 0.2556, 0.5231], ["Sc", 0.6119, 0.6011, 0.6543], ["O", 0.9651, 0.4833, 0.5853], ["O", 0.2972, 0.9679, 0.8578], ["O", 0.1967, 0.0466, 0.6179], ["O", 0.2994, 0.9926, 0.9509], ["O", 0.2523, 0.9736, 0.5372], ["Mg", 0.6134, 0.6777, 0.7517], ["Mg", 0.7263, 0.183, 0.841], ["O", 0.335, 0.0719, 0.7069], ["O", 0.0543, 0.9635, 0.8928], ["Mg", 0.7357, 0.2719, 0.6502], ["O", 0.326, 0.4409, 0.7887], ["Mg", 0.7021, 0.0231, 0.6887], ["Mg", 0.1076, 0.3344, 0.9098], ["O", 0.711, 0.765, 0.4706], ["Sc", 0.0165, 0.9666, 0.7549], ["O", 0.5682, 0.9191, 0.7101], ["O", 0.6341, 0.1355, 0.9874], ["O", 0.906, 0.2833, 0.527], ["Mg", 0.6475, 0.4258, 0.8894], ["Mg", 0.1583, 0.7406, 0.7602], ["O", 0.2187, 0.7096, 0.8159], ["Mg", 0.2014, 0.9869, 0.6766], ["O", 0.4843, 0.4025, 0.8715], ["O", 0.7959, 0.0197, 0.7414], ["O", 0.9409, 0.768, 0.9562], ["O", 0.1914, 0.2653, 0.5432], ["O", 0.7456, 0.5278, 0.8474], ["O", 0.222, 0.7374, 0.9048], ["Sc", 0.2508, 0.2309, 0.6021], ["Mg", 0.095, 0.944, 0.5768], ["O", 0.7017, 0.3105, 0.5862], ["Mg", 0.4962, 0.9853, 0.8488], ["Mg", 0.069, 0.4798, 0.7397], ["O", 0.0419, 0.0513, 0.6938], ["Mg", 0.8208, 0.5035, 0.699], ["Mg", 0.0371, 0.2814, 0.7969], ["Sc", 0.3873, 0.8952, 0.7261], ["O", 0.6178, 0.5285, 0.4426], ["O", 0.2865, 0.2215, 0.908], ["O", 0.7218, 0.6678, 0.6058], ["Mg", 0.836, 0.82, 0.601], ["O", 0.6171, 0.1399, 0.4264], ["O", 0.7155, 0.4544, 0.6509], ["O", 0.7578, 0.7843, 0.8897], ["O", 0.9861, 0.2685, 0.9548], ["Mg", 0.8972, 0.9131, 0.9198], ["O", 0.7185, 0.5284, 0.5274], ["Mg", 0.3223, 0.4392, 0.6612], ["Mg", 0.8504, 0.7886, 0.7027], ["O", 0.4527, 0.1315, 0.6122], ["Mg", 0.3862, 0.7816, 0.8153], ["Mg", 0.2585, 0.6165, 0.4899], ["O", 0.8256, 0.0413, 0.8794], ["O", 0.2175, 0.5988, 0.6284], ["O", 0.4198, 0.5425, 0.479], ["Mg", 0.2925, 0.2884, 0.7525], ["Mg", 0.5976, 0.1741, 0.4878], ["Sc", 0.5976, 0.6236, 0.4928], ["Mg", 0.3634, 0.7148, 0.643], ["O", 0.723, 0.66, 0.7033], ["O", 0.097, 0.1006, 0.7899], ["O", 0.5102, 0.7798, 0.5197], ["Mg", 0.7043, 0.111, 0.9205], ["O", 0.1179, 0.3094, 0.7409], ["Mg", 0.7222, 0.4378, 0.7933], ["Mg", 0.8697, 0.6476, 0.9152], ["Sc", 0.7749, 0.4897, 0.5854], ["O", 0.4737, 0.6178, 0.601], ["O", 0.0191, 0.0613, 0.4674], ["Mg", 0.3609, 0.8377, 0.912], ["Mg", 0.9395, 0.5264, 0.8475], ["O", 0.2475, 0.4631, 0.9547], ["Mg", 0.5944, 0.0044, 0.6087], ["Mg", 0.1957, 0.0654, 0.9014], ["Mg", 0.6172, 0.8645, 0.9182], ["O", 0.5701, 0.5058, 0.765], ["Sc", 0.6336, 0.9444, 0.7703], ["O", 0.4764, 0.2878, 0.9586], ["O", 0.6176, 0.635, 0.99], ["Mg", 0.8178, 0.4208, 0.4915], ["O", 0.9915, 0.5303, 0.6849], ["Sc", 0.81, 0.1643, 0.5651], ["O", 0.96, 0.9111, 0.8129], ["O", 0.4425, 0.9485, 0.788], ["Sc", 0.9231, 0.0605, 0.6437], ["Sc", 0.3877, 0.5513, 0.7423], ["O", 0.5044, 0.9926, 0.4698], ["Mg", 0.4756, 0.358, 0.8134], ["Sc", 0.1167, 0.8072, 0.8612], ["O", 0.4353, 0.7227, 0.7586], ["O", 0.0358, 0.472, 0.8006], ["O", 0.5453, 0.0326, 0.9056], ["O", 0.2063, 0.5918, 0.7287], ["O", 0.9852, 0.4673, 0.4726], ["O", 0.194, 0.545, 0.54], ["O", 0.2811, 0.7827, 0.4638], ["Mg", 0.0558, 0.3966, 0.5346], ["O", 0.2676, 0.8187, 0.6796], ["Mg", 0.8604, 0.3612, 0.9283], ["O", 0.409, 0.3439, 0.7084], ["Mg", 0.0729, 0.2277, 0.6917], ["O", 0.9519, 0.0547, 0.5824], ["Mg", 0.4208, 0.1299, 0.9325], ["O", 0.1111, 0.6216, 0.9847], ["O", 0.6576, 0.0231, 0.8234], ["Mg", 0.8763, 0.165, 0.4816], ["O", 0.4636, 0.8686, 0.612], ["Sc", 0.9802, 0.0782, 0.8448], ["Mg", 0.1638, 0.111, 0.5053], ["O", 0.1311, 0.1178, 0.9879], ["O", 0.6314, 0.1998, 0.6973], ["O", 0.7573, 0.9651, 0.9571], ["O", 0.2086, 0.9104, 0.7581], ["O", 0.8787, 0.888, 0.436], ["O", 0.8759, 0.2092, 0.8088], ["O", 0.9927, 0.6825, 0.8706], ["Mg", 0.6648, 0.9112, 0.5078], ["Mg", 0.2628, 0.2844, 0.8514], ["O", 0.1719, 0.3205, 0.6484], ["O", 0.6916, 0.899, 0.5695], ["O", 0.5007, 0.7968, 0.8649], ["O", 0.6309, 0.2787, 0.7945], ["Mg", 0.455, 0.1766, 0.6811], ["Mg", 0.778, 0.202, 0.7575], ["Mg", 0.5917, 0.348, 0.7315], ["Mg", 0.3683, 0.3884, 0.9174], ["Mg", 0.1427, 0.5812, 0.9128], ["Mg", 0.3385, 0.3159, 0.5014], ["O", 0.7582, 0.5003, 0.948], ["O", 0.3877, 0.3601, 0.4373], ["O", 0.0135, 0.784, 0.7251], ["O", 0.7864, 0.3803, 0.7392], ["Mg", 0.0845, 0.6276, 0.584], ["O", 0.7373, 0.0856, 0.5123], ["Mg", 0.125, 0.6751, 0.6807], ["O", 0.7342, 0.2739, 0.897], ["Mg", 0.3466, 0.9886, 0.5922], ["Mg", 0.2041, 0.5303, 0.8219], ["O", 0.8302, 0.9002, 0.6572]]}, "definitions": "The barrier for holes is the channel's valence edge less the insulator's, and that for electrons is the insulator's conduction edge less the channel's. By our own rule, the glass's valence edge passes over one filled level for every 20 anions, which in oxides usually puts it 0.2 to 0.7 eV under the highest, and with nitrogen can put it further. Its conduction edge passes over up to as many empty levels that are spread over fewer than ten atoms.", "run_times": ["r²SCAN and HSE06 on the channel's crystal in our DFT code (8 atoms): 26 s on 16 vCPUs (Intel Xeon).", "melt, quench and vibrations of the glass with PET-MAD, 6 runs (126 atoms): 2,825 to 3,053 s each on 4 vCPUs (AMD EPYC).", "r²SCAN relaxation of the glass in our DFT code, 6 runs (126 atoms): 140 to 353 s each on 16 vCPUs (AMD EPYC, Intel Xeon).", "levels of the glass in our DFT code, once with HSE06 and twice with dielectric-dependent PBE0, 6 runs (126 atoms): 405 to 973 s each on 16 vCPUs (AMD EPYC, Intel Xeon).", "melt and quench of the insulator on the channel with PET-MAD, 10 runs (251 atoms): 584 to 1,481 s each on 16 vCPUs (AMD EPYC, Intel Xeon).", "r²SCAN relaxation of the stack in our DFT code, 10 runs (251 atoms): 152 to 411 s each on 16 vCPUs (AMD EPYC, Intel Xeon)."]}